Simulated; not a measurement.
{"material": "amorphous Sn₅₁In₄₉ oxide", "nominal_atomic_percent": {"In": 17.79, "O": 63.7, "Sn": 18.51}, "how_its_cells_were_made": "The learned potential PET-MAD-S 1.6 cooled 6 melts of about 101 atoms (starting temperature 3600 to 3900 K) at 79 to 250 K/ps, with its pressure corrected to DFT's, to 45% of their starting temperature, and then to 300 K in a few ps. VASP, in r²SCAN+rVV10 without spin, then relaxed each glass's atoms and volume at 0 K. Springs kept the hot anions from pairing. So fast a quench leaves more disorder than a real glass has, and the composition may really crystallise or unmix.", "cell": "Number 1 of 6. One cell's values scatter about the glass's.", "atoms_in_the_cell": {"In": 18, "O": 65, "Sn": 19}, "structure": {"method": "A learned potential's quench, last relaxed in r²SCAN+rVV10 by our DFT code.", "cubic_cell_side_angstrom": 11.076, "positions_angstrom": {"In": [[1.23, 0.26, 9.38], [4.11, 6.52, 4.23], [5.03, 5.77, 8.17], [1.44, 2.13, 1.94], [3.39, 3.52, 10.52], [10.45, 8.98, 6.93], [9.96, 2.76, 10.94], [3.15, 9.07, 7.13], [9.31, 1.69, 5.51], [1.68, 5.66, 1.38], [9.16, 4.26, 2.52], [6.66, 2.32, 0.27], [7.15, 7.34, 2.91], [4.33, 3.86, 2.55], [8.19, 3.44, 8.24], [4.52, 7.56, 0.79], [2.08, 5.55, 7.3], [1.63, 9.78, 1.96]], "O": [[7.08, 0.29, 8.09], [8.87, 6.28, 2.39], [4.88, 2.11, 7.14], [8.59, 0.71, 3.52], [8.98, 6.12, 7.79], [10.36, 7.38, 5.51], [10.26, 4.6, 4.28], [2.03, 9.4, 8.97], [6.6, 4.41, 9.07], [5.2, 2.83, 4.14], [8.14, 1.89, 10.02], [8.04, 3.97, 0.65], [7.6, 8.87, 4.45], [0.19, 4.83, 6.64], [5.8, 5.44, 3.46], [10.3, 8.0, 9.03], [7.83, 9.7, 9.86], [4.92, 6.22, 10.2], [5.22, 5.35, 6.1], [9.97, 3.98, 9.32], [1.13, 6.25, 9.06], [4.9, 8.24, 5.52], [7.19, 1.65, 5.63], [5.13, 8.13, 2.9], [2.14, 6.09, 5.07], [1.25, 0.4, 3.23], [3.23, 10.62, 5.42], [0.25, 2.07, 5.11], [2.45, 7.61, 0.5], [0.18, 9.02, 0.55], [3.51, 2.22, 1.35], [4.84, 9.6, 10.95], [2.54, 3.69, 6.15], [8.61, 8.93, 2.03], [5.27, 1.05, 10.27], [9.32, 1.82, 7.58], [3.43, 4.26, 8.54], [8.34, 8.89, 7.1], [3.68, 10.47, 2.36], [1.27, 9.07, 6.0], [10.93, 6.37, 0.22], [10.59, 10.5, 8.25], [6.37, 7.52, 8.01], [2.6, 8.44, 3.56], [8.23, 3.96, 6.18], [7.69, 3.29, 3.58], [2.05, 3.72, 3.22], [5.75, 10.92, 4.6], [4.85, 10.18, 7.74], [10.55, 0.91, 10.3], [1.57, 3.88, 0.36], [3.41, 7.09, 7.6], [10.49, 2.79, 1.81], [2.61, 1.87, 9.42], [6.07, 1.03, 1.78], [10.95, 9.02, 3.26], [5.28, 3.91, 0.51], [2.11, 0.12, 0.39], [0.5, 6.62, 2.76], [10.22, 10.66, 5.38], [8.38, 6.51, 10.28], [1.75, 0.82, 7.16], [7.67, 6.3, 5.15], [6.49, 6.93, 1.01], [3.59, 5.8, 2.17]], "Sn": [[6.69, 5.4, 10.88], [1.23, 0.2, 5.27], [4.31, 9.61, 4.01], [10.15, 7.65, 1.65], [5.79, 0.53, 6.54], [9.17, 9.91, 3.71], [9.5, 5.59, 5.91], [1.0, 3.96, 4.9], [10.24, 5.9, 9.42], [9.02, 0.36, 8.96], [6.68, 1.46, 3.63], [4.14, 0.36, 0.75], [8.18, 7.93, 8.89], [3.01, 2.39, 7.55], [1.14, 8.03, 10.11], [6.86, 7.92, 6.07], [0.98, 7.65, 4.43], [5.92, 10.37, 9.45], [6.53, 4.32, 4.99]]}}, "density": {"method": "The volume that VASP's r²SCAN+rVV10 gave after the learned potential's quench.", "known_error": "It was 4% from the measured density (root mean square) in 45 oxide glasses and dense films.", "g_per_cm3": 6.55}, "thermal_conductivity": {"method": "Calculated by the harmonic theory of Allen and Feldman, in r²SCAN+rVV10 without spin, by our plane-wave PAW DFT code. That relaxed the cell's atoms again at its volume, to 0.003 eV/Å, and found its force constants by perturbation theory, at 500 eV and Γ. They were interpolated to 4×4×4 wavevectors, with the long-ranged forces of the Born charges. A mode's diffusivity sums its couplings to the others by the heat flux, and we gave that sum's delta function a Gaussian's standard deviation of 1 meV, which is four spacings of the lower half of the modes. The modes have Bose–Einstein statistics, and the structure is frozen at every temperature. Anharmonicity, the long free paths of sound waves, any electrons' heat and a film's interfaces are left out.", "known_error": "It usually reads low, and it failed its check on films. For about 55 bulk oxide glasses at room temperature, it gave a median 0.8 of the measured value, and 0.65 to 1.1 for eight in ten. About a quarter of those were measured as diffusivities, which we multiplied by our own heat capacities. For 19 oxide and nitride films the median was 0.8 too, but that range was 0.5 to 1.6, and it predicted the changes between one laboratory's films no better than assuming none. In–Zn and In–Ga–Zn oxides read 0.45 to 0.75, and no oxide of Hf or Zr could be checked. Other temperatures are nearly unchecked, and the cold values can be much lower still, as Si₃N₄'s was at 100 K.", "at_300_k_w_per_m_k": 0.742, "along_x_y_and_z_at_300_k_w_per_m_k": [0.773, 0.688, 0.766], "by_temperature_w_per_m_k": {"100 K": 0.412, "150 K": 0.543, "200 K": 0.634, "250 K": 0.698, "300 K": 0.742, "400 K": 0.797, "500 K": 0.827, "600 K": 0.844}}, "dielectric_response": {"method": "Perturbation theory in r²SCAN+rVV10 by our DFT code, on a shifted 2×2×2 mesh, with the ions' part from the harmonic modes at Γ. One soft mode can dominate that part in a cell.", "known_error": "These weren't themselves checked against measurements. In 356 oxide cells both constants were a median 2% above those of a method in VASP, whose static constant erred by about 25% against measured oxides. That one was 1.6 to 1.8 times too high for five of nine films with much La or Zr, and only 0.4 to 0.6 of the four highest measured constants, those of Nb₂O₅, SrTa₂O₆, LaLuO₃ and a bismuth borate.", "electronic_dielectric_constant": 4.28, "static_dielectric_constant": 15.3, "mean_born_charges_e": {"In": 3.34, "O": -2.09, "Sn": 3.97}}, "notes_on_the_results": {"remarks": ["1 of the 6 melts showed Bragg peaks at first, and ended amorphous only when cooled again, faster."]}, "run_times": ["r²SCAN+rVV10 relaxation, perturbation theory with a field and Allen–Feldman sums in our DFT code (102 atoms): 750 s on 16 vCPUs (AMD EPYC)."]}